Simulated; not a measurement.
{"series": "Ions by the loss of X from Al(AsH3)X, in the gas", "what_changes": "the ligand X", "about": "These values are gathered from the members' own records, and the series may have further members that aren't given here. A pair of members is compared in the methods that have both. The methods disagree on it if two put it in opposite orders, each by more than any stated margin, and it's otherwise too close to tell if one is within that margin. Signs are counted likewise. A percentage is null where the mean size is within the margin. Agreement between methods doesn't show that they're right.", "quantities": [{"quantity": "the threshold at 0 K of dissociative attachment, with the electron on what is lost, in eV"}, {"quantity": "the threshold at 0 K of dissociative ionisation, in eV", "methods_and_checks": ["A threshold is the least energy that an electron has to bring for the parts at rest, with no barrier or resonance calculated, and a negative one means that the step gives out energy. Single points in PySCF, in a triple-zeta basis with diffuse functions (quadruple zeta for CCSD(T)), on ωB97X-D3(BJ) structures, with a shared spin–orbit shift and, unless the value is vertical, zero-point energy. A member may never have been made. Each ion has the lowest form that any start reached. Other isomers weren't searched for, and may lie lower. The check that follows covers only the members that are marked as within it. On 16 measured thresholds of dissociative ionisation (of halomethanes, three hydrides and three carbonyls), ωB97M-V is off by a mean of 0.25 eV (2.1%), which passes the limit of 3% that was set beforehand, as do its trends."], "members": [{"member": "e⁻ + AlH(AsH3) → Al(AsH3)⁺ + H + 2 e⁻ (X = H)", "ωB97M-V": 8.28, "PBE0-D3(BJ)": 8.37, "r²SCAN-D4": 8.5, "B2GP-PLYP-D3(BJ)": 8.25, "CCSD(T)": 8.45}, {"member": "e⁻ + AlMe(AsH3) → Al(AsH3)⁺ + CH3 + 2 e⁻ (X = Me)", "ωB97M-V": 8.22, "PBE0-D3(BJ)": 8.28, "r²SCAN-D4": 8.23, "B2GP-PLYP-D3(BJ)": 8.18, "CCSD(T)": 8.34}, {"member": "e⁻ + AlCl(AsH3) → Al(AsH3)⁺ + Cl + 2 e⁻ (X = Cl)", "ωB97M-V": 10.4, "PBE0-D3(BJ)": 10.45, "r²SCAN-D4": 10.57, "B2GP-PLYP-D3(BJ)": 10.36, "CCSD(T)": 10.46}], "agreement": {"margin": 0.05, "all methods": {"on_each_member's_sign": {"agree": 3, "disagree": 0}, "on_each_pair's_order": {"agree": 3, "disagree": 0}}, "PBE0-D3(BJ) against ωB97M-V": {"on_each_member's_sign": {"agree": 3, "disagree": 0}, "on_each_pair's_order": {"agree": 3, "disagree": 0}, "mean_difference": 0.0667, "mean_absolute_difference_as_percent_of_the_mean_size": 0.7, "mean_absolute_difference_in_changes_between_members_as_percent_of_their_mean_size": 1.8}, "r²SCAN-D4 against ωB97M-V": {"on_each_member's_sign": {"agree": 3, "disagree": 0}, "on_each_pair's_order": {"agree": 3, "disagree": 0}, "mean_difference": 0.133, "mean_absolute_difference_as_percent_of_the_mean_size": 1.5, "mean_absolute_difference_in_changes_between_members_as_percent_of_their_mean_size": 9.6}, "B2GP-PLYP-D3(BJ) against ωB97M-V": {"on_each_member's_sign": {"agree": 3, "disagree": 0}, "on_each_pair's_order": {"agree": 3, "disagree": 0}, "mean_difference": -0.0367, "mean_absolute_difference_as_percent_of_the_mean_size": 0.4, "mean_absolute_difference_in_changes_between_members_as_percent_of_their_mean_size": 0.5}, "CCSD(T) against ωB97M-V": {"on_each_member's_sign": {"agree": 3, "disagree": 0}, "on_each_pair's_order": {"agree": 3, "disagree": 0}, "mean_difference": 0.117, "mean_absolute_difference_as_percent_of_the_mean_size": 1.3, "mean_absolute_difference_in_changes_between_members_as_percent_of_their_mean_size": 5.0}}}, {"quantity": "the threshold at 0 K of dissociative attachment, with the electron on what remains, in eV"}]}